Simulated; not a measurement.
{"material": "amorphous Ge₂₆Sb₁₃As₅Se₅₆", "nominal_atomic_percent": {"As": 5.0, "Ge": 26.0, "Sb": 13.0, "Se": 56.0}, "how_its_cells_were_made": "A learned potential (a NEP) cooled 6 melts of about 100 atoms (starting temperature 1200 K) at 0.7 K/ps, under 0.3 GPa, and another, PET-MAD, annealed them. VASP, in r²SCAN+rVV10 without spin, then relaxed each glass's atoms and volume at 0 K. The melts were cooled under a load, which was chosen to bring six trial glasses near their measured densities. So fast a quench leaves more disorder than a real glass has, and the composition may really crystallise or unmix.", "cell": "Number 4 of 6. One cell's values scatter about the glass's.", "atoms_in_the_cell": {"As": 5, "Ge": 26, "Sb": 13, "Se": 56}, "structure": {"method": "A learned potential's quench, last relaxed in r²SCAN+rVV10 by our DFT code.", "cubic_cell_side_angstrom": 14.334, "positions_angstrom": {"As": [[8.03, 10.02, 6.35], [8.01, 6.08, 10.55], [0.49, 5.64, 14.1], [5.18, 7.47, 0.69], [2.67, 4.6, 13.51]], "Ge": [[8.11, 12.15, 2.93], [9.83, 4.17, 2.67], [5.01, 3.52, 8.02], [12.4, 6.47, 9.16], [13.24, 0.98, 2.77], [8.93, 1.55, 13.88], [11.59, 10.16, 9.37], [10.03, 8.08, 3.93], [8.07, 10.04, 8.84], [8.06, 5.38, 14.0], [3.95, 1.39, 14.19], [2.27, 9.03, 6.55], [0.28, 14.28, 6.25], [6.46, 4.29, 11.19], [13.64, 5.04, 12.0], [7.83, 14.18, 6.15], [12.28, 11.82, 11.07], [5.95, 9.67, 3.4], [13.56, 3.0, 5.53], [1.41, 13.23, 9.85], [13.34, 9.18, 4.96], [1.52, 13.48, 13.74], [13.06, 13.5, 13.8], [10.65, 0.23, 2.05], [9.96, 13.16, 8.92], [3.3, 4.38, 1.59]], "Sb": [[5.85, 8.51, 6.72], [4.95, 13.2, 10.88], [1.62, 1.33, 2.93], [5.68, 12.11, 14.26], [13.41, 6.46, 2.58], [9.83, 4.07, 10.81], [4.16, 13.95, 6.69], [12.35, 10.15, 1.76], [0.26, 2.98, 9.3], [1.89, 5.72, 6.99], [0.18, 10.65, 6.93], [3.54, 7.04, 12.87], [7.07, 3.87, 5.05]], "Se": [[11.06, 11.6, 7.51], [11.75, 6.42, 11.63], [11.73, 7.71, 1.05], [9.4, 13.15, 4.71], [1.56, 1.89, 5.94], [13.49, 8.77, 9.1], [0.36, 11.53, 11.1], [13.34, 2.7, 11.59], [9.16, 7.92, 6.25], [4.12, 6.38, 2.53], [9.94, 4.0, 13.44], [4.42, 9.63, 1.37], [8.3, 5.89, 1.97], [4.24, 1.36, 8.63], [6.37, 1.28, 4.93], [6.05, 4.18, 13.54], [9.82, 8.67, 9.81], [1.38, 3.94, 2.95], [9.66, 4.08, 5.03], [1.15, 7.87, 13.53], [1.31, 1.54, 0.21], [11.37, 14.0, 10.64], [5.98, 9.02, 9.31], [8.14, 7.28, 12.6], [13.66, 13.02, 1.84], [8.79, 13.13, 0.89], [8.79, 2.11, 2.06], [12.57, 3.3, 7.81], [2.98, 12.16, 8.43], [11.45, 1.1, 14.16], [11.3, 10.3, 4.26], [7.33, 3.86, 7.62], [0.48, 5.66, 9.99], [0.27, 9.4, 2.92], [4.1, 10.34, 5.87], [4.76, 2.58, 1.95], [2.56, 0.26, 11.49], [3.65, 13.46, 0.98], [12.56, 0.6, 5.21], [13.99, 14.25, 8.59], [7.73, 2.39, 10.61], [12.12, 4.16, 2.17], [6.37, 12.73, 7.32], [4.34, 4.5, 10.09], [2.9, 7.67, 8.4], [9.38, 0.79, 7.71], [11.73, 11.42, 13.3], [1.89, 7.28, 4.95], [8.3, 12.02, 10.19], [12.44, 6.93, 5.05], [4.4, 11.06, 12.22], [4.04, 4.53, 6.11], [5.84, 12.17, 3.48], [1.06, 12.38, 5.09], [8.4, 9.83, 2.46], [6.34, 14.24, 12.76]]}}, "density": {"method": "The volume that VASP's r²SCAN+rVV10 gave after the learned potential's quench.", "known_error": "It was about 4% under the measured density in 32 chalcogenide glasses and films.", "g_per_cm3": 4.66}, "thermal_conductivity": {"method": "Calculated by the harmonic theory of Allen and Feldman, in r²SCAN+rVV10 without spin, by our plane-wave PAW DFT code. That relaxed the cell's atoms again at its volume, to 0.003 eV/Å, and found its force constants by perturbation theory, at 300 eV and Γ. They were interpolated to 4×4×4 wavevectors, with the long-ranged forces of the Born charges. A mode's diffusivity sums its couplings to the others by the heat flux, and we gave that sum's delta function a Gaussian's standard deviation of 0.39 meV, which is four spacings of the lower half of the modes. The modes have Bose–Einstein statistics, and the structure is frozen at every temperature. Anharmonicity, the long free paths of sound waves, any electrons' heat and a film's interfaces are left out.", "known_error": "It usually reads low, and it failed its check on changes. For about 35 chalcogenide glasses and films at room temperature, it gave a median of about 0.75 of the measured value, and 0.6 to 1.15 for eight in ten. Most bulk selenides read about 0.7, as did Ge₂Sb₂Te₅, the best-measured film, while one laboratory's films and two Te-rich glasses mostly read high. It followed the changes among bulk Ge–Ga–Se glasses, but among like tellurides it did worse than assuming none. Other temperatures are unchecked, and many such glasses soften or crystallise below 600 K.", "at_300_k_w_per_m_k": 0.153, "along_x_y_and_z_at_300_k_w_per_m_k": [0.163, 0.135, 0.161], "by_temperature_w_per_m_k": {"100 K": 0.137, "150 K": 0.146, "200 K": 0.15, "250 K": 0.152, "300 K": 0.153, "400 K": 0.154, "500 K": 0.155, "600 K": 0.155}}, "dielectric_response": {"method": "Perturbation theory in r²SCAN+rVV10 by our DFT code, on one shifted k-point, with the ions' part from the harmonic modes at Γ. One soft mode can dominate that part in a cell.", "known_error": "These weren't checked against measurements, and defect levels in a quenched cell's gap can inflate them. In 99 chalcogenide cells the electronic constant was a median 6% above that of a method in VASP, and the static one 9%. In this cell, the program warned that the k-points may be too few for this response.", "electronic_dielectric_constant": 8.91, "static_dielectric_constant": 16.7, "mean_born_charges_e": {"As": 0.36, "Ge": 2.34, "Sb": 2.67, "Se": -1.74}}, "run_times": ["r²SCAN+rVV10 relaxation, perturbation theory with a field and Allen–Feldman sums in our DFT code (100 atoms): 719 s on 16 vCPUs (AMD EPYC)."]}